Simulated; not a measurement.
{"reaction": "[Ru(NH₃)₂(H₂O)₄]³⁺ + e⁻ ⇌ [Ru(NH₃)₂(H₂O)₄]²⁺", "what": "Reduction of Ru(III) with 2 × ammonia, at a net charge of +3, to Ru(II), with no proton", "ligand": {"name": "ammonia", "as_a_neutral_molecule": "NH₃", "SMILES_without_its_movable_protons,_and_with_its_donors_numbered": "[NH3:1]"}, "about": "An equilibrium in water at 25 °C and infinite dilution, of the sort that decides what wet etches, cleans and polishes dissolve and keep in solution. A complex here has one central atom, and is given in its lowest form found, with whatever number of bound waters that has. Ions and ligands are crossed to fill series, so many of these species would really precipitate, polymerise or react further, or form too slowly to be seen, and none of that is considered.", "series": ["Reduction of M(III) with 2 × ammonia, at a net charge of +3, to M(II), with no proton", "Reduction of Ru(III) with 2 × L, at a net charge of +3, to Ru(II), with no proton", "Reduction of Ru(III) with n × ammonia, at a net charge of +3, to Ru(II), with no proton", "Reduction of Ru(III) with 2 × ammonia, at a net charge of q, to Ru(II), with no proton"], "method": {"solvent": "There are two models of the water, both inside a continuum. The fuller one gives each solute 12 explicit outer waters, beyond any that are bound to its centre. The other has no outer waters. The continuum has no hydrogen bonds, and hydrates small or highly charged ions too weakly, so without outer waters a reaction that neutralises charge is often too favourable by many powers of ten.", "structures": "The learned potential OrbMol-v2, with a cheap continuum and corrections from DFT, searched the number of bound waters, the donors, the protons' places, the shape and the conformation. The lowest forms were then relaxed in B3LYP-D4 by PySCF, in C-PCM water with SMD's radii, with def2-SVP on H to F, def2-TZVP on heavier atoms (less the main groups' f functions), and diffuse functions on N, chalcogens and halogens. They were ranked by their free energy in ωB97M-V, the main method, less 8 kJ/mol for each bound water, which is our estimate of its gain from outer waters. The lowest was given outer waters, as were any close second and any likely form with one or two more bound waters, which may last only among outer ones. The lowest of those was then taken, by that method and the potential's vibrations, or by DFT's own where those were in doubt. It's used in every method. The model with no outer waters uses the form from which that cluster was begun, which needn't be its own lowest. Except under its clusters, a species is described below as it is with no outer waters.", "outer_waters": "The learned potential searched about 250 arrangements of the outer waters on that form, and B3LYP-D4 relaxed the whole of the likeliest cluster in which the solute keeps its protons and ligands. Its vibrations are from one-sided differences of DFT's forces, less the potential's estimate of their anharmonic error. A solute X has the chemical potential of X(H₂O)₁₂, less that of (H₂O)₁₂ at a twelfth of the liquid's concentration. One minimum so stands for the liquid's many arrangements. Bound waters may come off as it relaxes, which leaves more than 12 outer ones, and those further ones are subtracted at water's own chemical potential. The solute's conformation isn't searched again among the waters, so it may keep an inner hydrogen bond that they would really open. A free ligand, or an ion with only water's ligands, usually has the mean of two or three independent searches. Any CCSD(T) value with outer waters is ωB97M-V's, plus what CCSD(T) changes in the reaction without them, in which each proton is for this counted as H₃O⁺ less H₂O. There is none if a species has another form among the waters.", "free_energies": "All methods share the terms for nuclear motion: a rigid rotor with B3LYP-D4's unscaled harmonic vibrations, from differences of its forces, with Grimme's free-rotor entropy for modes under about 100 cm⁻¹. Small imaginary wavenumbers, which waters' nearly free turns often give, count as real. The terms include the spin's multiplicity and the symmetry number, which for a complex and its clusters is that of its donors on the nearest ideal polyhedron, halved if it's chiral and its ligand isn't. A linear complex has the whole molecule's, if that is larger. Other forms, conformers and orbital degeneracy aren't counted. Solutes are at 1 mol/L, and water is the pure liquid.", "energies": "Final energies are single points by PySCF, in the def2-TZVPD basis with density fitting, in SMD's continuum of water at 25 °C, with SMD18's radii for Br and I and at least 2 Å for each metal. Elements past Kr have def2's scalar-relativistic core potentials, and there is no other relativity, no spin–orbit coupling and no counterpoise correction. The second continuum is C-PCM, with 1.2 times the van der Waals radii (1.32 Å for H, and at least 2.4 Å for metals) and no surface tensions. The values in a vacuum are on the same structures. There most ions with two or more negative charges don't bind their last electrons, which only the basis holds in. Open shells are unrestricted. Several fillings of the centre's open shell were tried where its levels lie close. ", "water": "With outer waters, a water molecule's chemical potential is the step from (H₂O)₁₂ to (H₂O)₁₃, by the means of about 16 searches of each. Without them, it's that of one molecule in the continuum, at 55.34 mol/L.", "protons": "With outer waters, the proton's chemical potential is calculated, as the step from (H₂O)₁₂ to H⁺(H₂O)₁₂. Without them it isn't calculated: its hydration free energy is −1112.5 kJ/mol, which Tissandier and colleagues derived from measurements (as given by Kelly, Cramer and Truhlar, J. Phys. Chem. B 111, 408).", "electrons": "The electron is at the standard hydrogen electrode, with H₂ gas at 1 bar calculated in the same method.", "properties": "Charges, spins and Wiberg's bond orders are of ωB97M-V's orbitals in SMD, in intrinsic atomic orbitals that are built on the free atoms' Hartree–Fock orbitals. The frontier levels are that calculation's too, where the lowest empty one is often a diffuse state, and the dipole is about the centre of mass.", "tests": "Of 464 species that were searched again with twice the starts, 13 came out over 14 kJ/mol lower with outer waters, which is 2.5 powers of ten in a constant, and 13 as much higher. The largest fall was 25 kJ/mol. Of 925 searches of outer waters on ions that had several, 1 ended over 25 kJ/mol above their middle one, or the lower of two. Such a stray is left out, but wouldn't be noticed in a complex with a ligand, which nearly always has only one. In 189 reactions with no outer waters, ωB97M-V/def2-QZVPPD was 2.9 kJ/mol from the main method on average (4.2% of their free energies' mean size). In 189 reactions with no outer waters, ωB97M-V by Psi4 was 0.9 kJ/mol from the main method on average (1.3% of their free energies' mean size).", "runs": "The runs below include those on rival forms, whose warnings needn't apply to the forms that are used."}, "results": [{"model": "with 12 outer waters", "equation": "[Ru(NH₃)₂(H₂O)₄]³⁺ + e⁻ ⇌ [Ru(NH₃)₂(H₂O)₄]²⁺", "known_error": "Against 76 potentials that were measured, or follow from measured constants, ωB97M-V's values with 12 outer waters were 0.20 V off on average (34% of their mean size), with a mean error of +0.12. The other methods' average misses were: PBE0-D3(BJ) 0.19, r²SCAN-D4 0.31, CCSD(T) 0.08 (on 12). Between like-charged cases that differ only in the ion or the ligand, the 104 changes were off by 35% of their measured mean size, and 96% of the 83 of 0.2 V or more had the right sign. Within one oxidation state, the 46 changes were off by 14% of their measured mean size, and 100% of the 35 of 0.2 V or more had the right sign. The check of ωB97M-V, whose marks were 0.3 V, 50% and 85%, was passed. For the 11 with this case's charges, the mean error was +0.10, with a standard deviation of 0.11. For the 5 with this ion, the mean error was +0.05, with a standard deviation of 0.07. For the 5 with this ligand, the mean error was +0.09, with a standard deviation of 0.03.", "scatter": "Independent searches of one solute's outer waters scatter by about 6 kJ/mol, which here is a standard deviation of about 0.08 in the value.", "standard potential against the hydrogen electrode, in V": {"ωB97M-V": 0.28, "PBE0-D3(BJ)": 0.13, "r²SCAN-D4": -0.18}, "agreement": "The 3 methods differ in sign, and span 0.46, or 164% of ωB97M-V's value. They share the structures and the model of the water, whose errors aren't in that spread."}, {"model": "with no outer waters", "equation": "[Ru(NH₃)₂(H₂O)₄]³⁺ + e⁻ ⇌ [Ru(NH₃)₂(H₂O)₄]²⁺", "known_error": "Against 76 potentials that were measured, or follow from measured constants, ωB97M-V's values with no outer waters were 0.47 V off on average (83% of their mean size), with a mean error of +0.43. The other methods' average misses were: PBE0-D3(BJ) 0.36, r²SCAN-D4 0.27, LC-ωPBE-D3(BJ) 0.44, CCSD(T) 0.29 (on 12). Between like-charged cases that differ only in the ion or the ligand, the 104 changes were off by 29% of their measured mean size, and 99% of the 83 of 0.2 V or more had the right sign. Within one oxidation state, the 46 changes were off by 18% of their measured mean size, and 100% of the 35 of 0.2 V or more had the right sign. The check of ωB97M-V, whose marks were 0.3 V, 50% and 85%, was missed. For the 11 with this case's charges, the mean error was +0.71, with a standard deviation of 0.29. For the 5 with this ion, the mean error was +0.47, with a standard deviation of 0.24. For the 5 with this ligand, the mean error was +0.44, with a standard deviation of 0.12.", "standard potential against the hydrogen electrode, in V": {"ωB97M-V": 0.82, "PBE0-D3(BJ)": 0.5, "r²SCAN-D4": 0.24, "LC-ωPBE-D3(BJ)": 0.5}, "agreement": "The 4 methods agree in sign, and span 0.58, or 71% of ωB97M-V's value. They share the structures and the model of the water, whose errors aren't in that spread.", "in_another_continuum": {"ωB97M-V in C-PCM": 1.29}}], "free_energy's_parts_kJ_per_mol, with H₂ as the reductant": {"ωB97M-V energy in a vacuum": 18.5, "ωB97M-V SMD solvation": 1045.7, "the protons' cited hydration": -1112.5, "B3LYP-D4 nuclear motion, with spin and symmetry": -30.7, "total with no outer waters": -79.0, "ωB97M-V change to the model with outer waters": 51.6, "total with 12 outer waters": -27.4}, "species": [{"species": "[Ru(NH₃)₂(H₂O)₄]³⁺", "spin": "doublet", "spins_tried": ["doublet"], "ωB97M-V_⟨S²⟩": 0.754, "coordination_number": 6, "shape": "octahedral", "opposite_each_other": ["H₂O and H₂O", "H₂O and NH₃", "H₂O and NH₃"], "bonds_to_the_centre": [{"donor": "NH₃", "B3LYP-D4_lengths_Å": [2.069, 2.07], "ωB97M-V_bond_orders": [0.5, 0.5]}, {"donor": "H₂O", "B3LYP-D4_lengths_Å": [2.03, 2.03, 2.115, 2.116], "ωB97M-V_bond_orders": [0.41, 0.41, 0.3, 0.3]}], "ωB97M-V_charges_e": {"Ru": 1.37, "NH₃, on average": 0.35, "H₂O, on average": 0.23}, "ωB97M-V_spin_on_the_centre": 0.96, "most_positive_proton": {"on": "O", "ωB97M-V_charge_e": 0.458, "B3LYP-D4_bond_length_Å": 0.974}, "ωB97M-V_levels_eV": {"highest filled": -10.529, "lowest empty": -1.601}, "ωB97M-V_dipole_D": 3.51, "ωB97M-V_SMD_solvation_energy_kJ_per_mol": -1910.9, "B3LYP-D4_zero_point_energy_kJ_per_mol": 479.2, "symmetry_number": 2, "searched": {"relaxations by the learned potential": 528, "constitutions ranked by DFT": 8, "forms that DFT began to relax": 14}, "B3LYP-D4_harmonic_wavenumbers_cm⁻¹": "76 95 128 141 149 157 164 182 200 205 223 234 239 274 287 382 391 400 417 482 495 500 504 522 547 739 759 774 786 815 824 845 850 1325 1334 1575 1580 1582 1585 1596 1598 1630 1651 3421 3423 3522 3523 3527 3529 3689 3695 3713 3716 3770 3772 3787 3788", "B3LYP-D4_atoms_Å": "Ru 0.000 0.000 0.000; N -0.209 1.081 -1.753; H 0.674 1.509 -2.055; H -0.540 0.496 -2.528; H -0.888 1.844 -1.650; N -2.024 -0.423 0.071; H -2.591 0.433 0.090; H -2.283 -0.969 0.900; H -2.332 -0.960 -0.749; O 0.298 -1.690 -1.085; O 2.065 0.457 -0.029; O 0.234 -1.066 1.812; O -0.325 1.694 1.070; H 0.148 -2.551 -0.653; H 2.614 -0.027 0.612; H -0.277 -1.889 1.912; H -0.601 1.604 2.000; H 0.338 2.407 1.019; H 1.101 -1.761 -1.632; H 2.527 0.394 -0.884; H 1.152 -1.292 2.044", "its_clusters_with_outer_waters": [{"hydrogen_bonds_given_to_the_outer_waters": 12, "hydrogen_bonds_taken_from_them": 1, "ωB97M-V_charge_on_them_e": 0.76, "B3LYP-D4_bonds_to_the_centre_Å": {"NH₃": [2.076, 2.085], "H₂O": [2.017, 2.029, 2.074, 2.164]}, "ωB97M-V_chemical_potential_less_that_with_no_outer_waters_kJ_per_mol": -71.1}], "the_first_cluster's_B3LYP-D4_atoms_Å": "Ru 0.000 0.000 0.000; N 0.139 1.024 -1.811; H 0.364 2.014 -1.671; H 0.859 0.651 -2.441; H -0.750 0.976 -2.326; N -2.044 0.353 0.069; H -2.473 0.278 -0.866; H -2.236 1.298 0.416; H -2.523 -0.299 0.697; O -0.405 -1.713 -1.008; O 2.026 -0.447 0.021; O -0.164 -1.066 1.876; O 0.303 1.735 0.984; H -0.465 -2.522 -0.434; H 2.391 -0.431 0.934; H -0.329 -2.031 1.696; H 0.482 1.750 1.966; H 0.802 2.474 0.514; H 0.102 -1.923 -1.860; H 2.701 -0.048 -0.601; H 0.703 -1.016 2.337; O 4.460 1.604 2.159; H 3.792 0.903 2.320; H 5.317 1.155 2.223; O 3.872 0.544 -1.593; H 4.697 0.040 -1.524; H 4.065 1.437 -1.203; O 4.143 2.838 -0.224; H 4.852 3.486 -0.358; H 4.298 2.432 0.672; O 2.402 -0.298 2.768; H 1.898 0.410 3.241; H 2.806 -0.855 3.451; O 0.854 -2.222 -3.219; H 1.438 -1.454 -3.447; H 1.447 -2.983 -3.132; O 1.567 -5.203 1.189; H 2.085 -5.018 1.989; H 2.201 -5.106 0.461; O 0.696 1.630 3.607; H -0.185 1.253 3.862; H 0.825 2.438 4.126; O -1.680 0.351 3.742; H -1.916 -0.185 4.515; H -1.296 -0.281 3.095; O -0.547 -3.538 0.929; H -1.353 -4.050 1.094; H 0.216 -4.167 1.032; O 1.529 3.523 -0.443; H 1.382 4.448 -0.195; H 2.506 3.373 -0.371; O -2.605 0.273 -2.834; H -2.601 -0.618 -3.217; H -3.295 0.748 -3.321; O 2.283 0.015 -3.729; H 2.974 0.252 -3.065; H 2.642 0.244 -4.599"}, {"species": "[Ru(NH₃)₂(H₂O)₄]²⁺", "spin": "singlet", "spins_tried": ["singlet"], "coordination_number": 6, "shape": "octahedral", "opposite_each_other": ["H₂O and H₂O", "H₂O and NH₃", "H₂O and NH₃"], "bonds_to_the_centre": [{"donor": "NH₃", "B3LYP-D4_lengths_Å": [2.102, 2.102], "ωB97M-V_bond_orders": [0.44, 0.43]}, {"donor": "H₂O", "B3LYP-D4_lengths_Å": [2.145, 2.151, 2.189, 2.191], "ωB97M-V_bond_orders": [0.29, 0.28, 0.24, 0.24]}], "ωB97M-V_charges_e": {"Ru": 0.85, "NH₃, on average": 0.26, "H₂O, on average": 0.16}, "most_positive_proton": {"on": "O", "ωB97M-V_charge_e": 0.434, "B3LYP-D4_bond_length_Å": 0.971}, "ωB97M-V_levels_eV": {"highest filled": -8.056, "lowest empty": 0.394}, "ωB97M-V_dipole_D": 2.85, "ωB97M-V_SMD_solvation_energy_kJ_per_mol": -865.2, "B3LYP-D4_zero_point_energy_kJ_per_mol": 469.4, "symmetry_number": 2, "searched": {"relaxations by the learned potential": 352, "constitutions ranked by DFT": 6, "forms that DFT began to relax": 8}, "B3LYP-D4_harmonic_wavenumbers_cm⁻¹": "32 75 80 115 120 123 128 131 151 160 163 168 187 188 194 344 348 373 380 448 453 505 510 554 561 628 638 674 701 714 716 730 736 1280 1287 1590 1594 1595 1596 1596 1597 1598 1606 3424 3426 3521 3524 3524 3525 3731 3734 3739 3741 3800 3805 3809 3812", "B3LYP-D4_atoms_Å": "Ru 0.000 0.000 0.000; N 1.990 0.660 0.153; H 2.659 -0.072 -0.105; H 2.251 0.957 1.099; H 2.196 1.457 -0.457; N -0.699 1.949 0.364; H -0.243 2.655 -0.222; H -1.705 2.053 0.193; H -0.550 2.249 1.333; O 0.048 0.429 -2.107; O -2.063 -0.722 -0.122; O 0.751 -2.021 -0.390; O -0.025 -0.466 2.094; H 0.796 -2.574 0.407; H -2.151 -1.576 -0.575; H 0.309 0.242 2.671; H -0.834 0.444 -2.516; H 0.210 -2.529 -1.016; H 0.553 -0.219 -2.625; H -0.915 -0.663 2.430; H -2.676 -0.128 -0.587", "its_clusters_with_outer_waters": [{"hydrogen_bonds_given_to_the_outer_waters": 11, "hydrogen_bonds_taken_from_them": 3, "ωB97M-V_charge_on_them_e": 0.46, "B3LYP-D4_bonds_to_the_centre_Å": {"NH₃": [2.108, 2.108], "H₂O": [2.147, 2.157, 2.205, 2.213]}, "ωB97M-V_chemical_potential_less_that_with_no_outer_waters_kJ_per_mol": -26.5}], "the_first_cluster's_B3LYP-D4_atoms_Å": "Ru 0.000 0.000 0.000; N 1.977 0.730 -0.034; H 2.678 -0.004 -0.171; H 2.247 1.224 0.821; H 2.118 1.395 -0.799; N -0.666 1.990 0.205; H -0.240 2.614 -0.486; H -1.679 2.084 0.082; H -0.436 2.381 1.125; O -0.036 0.314 -2.123; O -2.081 -0.750 0.054; O 0.702 -2.082 -0.185; O 0.124 -0.233 2.141; H 0.485 -2.637 0.611; H -2.269 -1.399 -0.670; H 0.172 0.650 2.595; H -0.930 0.280 -2.537; H 0.327 -2.566 -0.958; H 0.546 -0.300 -2.636; H -0.650 -0.718 2.508; H -2.708 -0.005 -0.123; O 0.026 -3.587 1.960; H -0.745 -3.067 2.286; H 0.701 -3.494 2.650; O -2.598 -2.320 -2.104; H -1.742 -2.759 -2.341; H -3.279 -3.008 -2.120; O -0.113 -3.244 -2.542; H 0.526 -2.660 -3.028; H 0.139 -4.158 -2.741; O -2.030 -1.838 2.512; H -2.275 -1.486 1.619; H -2.826 -1.806 3.063; O 3.228 1.551 2.942; H 3.144 0.565 2.929; H 3.814 1.753 3.687; O -3.575 1.358 -0.794; H -4.540 1.327 -0.714; H -3.375 1.074 -1.716; O 2.665 -1.136 2.679; H 1.712 -0.943 2.513; H 2.681 -1.641 3.505; O -2.605 0.206 -3.093; H -2.737 -0.753 -2.897; H -2.811 0.327 -4.032; O 0.584 2.224 3.108; H 1.565 2.083 3.133; H 0.331 2.444 4.017; O 2.692 -0.852 -5.860; H 3.157 -0.002 -5.906; H 3.343 -1.501 -6.173; O 3.245 -1.910 -1.174; H 2.402 -2.106 -0.698; H 3.767 -2.725 -1.130; O 1.651 -1.406 -3.376; H 2.070 -1.213 -4.248; H 2.373 -1.571 -2.726"}], "run_times": ["a search by a learned potential (OrbMol-v2, with a cheap continuum), with single points by B3LYP-D4 in C-PCM water in PySCF, 4 runs (3 to 21 atoms): 18 to 225 s each on 8 vCPUs (AMD EPYC, Intel Xeon).", "relaxation of the likeliest forms by B3LYP-D4 in C-PCM water, in PySCF, 3 runs (21 atoms): 575 to 1,263 s each on 8 vCPUs (AMD EPYC, Intel Xeon).", "a search by a learned potential (OrbMol-v2, with a cheap continuum), with single points and forces by B3LYP-D4 in C-PCM water in PySCF, 2 runs (21 atoms): 267 to 324 s each on 8 vCPUs (AMD EPYC, Intel Xeon).", "relaxation of the likeliest forms by B3LYP-D4 in C-PCM water, in PySCF (3 atoms): 17 s on 4 vCPUs (AMD EPYC).", "vibrations by B3LYP-D4 in C-PCM water, in PySCF, 2 runs (2 to 3 atoms): 5 to 7 s each on 4 vCPUs (AMD EPYC).", "def2-TZVPD single points in PySCF, in four functionals in SMD water, and in ωB97M-V also in C-PCM and a vacuum, 10 runs (2 to 21 atoms): 5 to 610 s each on 4 vCPUs (AMD EPYC, Intel Xeon).", "vibrations by B3LYP-D4 in C-PCM water, in PySCF, 2 runs (21 atoms): 414 to 766 s each on 16 vCPUs (AMD EPYC, Intel Xeon).", "a search of outer waters by a learned potential (OrbMol-v2, with a cheap continuum), 2 runs (57 atoms): 517 to 1,045 s each on 32 vCPUs (AMD EPYC, Intel Xeon).", "relaxation with outer waters by B3LYP-D4 in C-PCM water, in PySCF, 2 runs (57 atoms): 938 to 1,275 s each on 16 vCPUs (AMD EPYC).", "vibrations with outer waters by B3LYP-D4 in C-PCM water, in PySCF, 5 runs (57 atoms): 1,898 to 2,641 s each on 32 vCPUs (AMD EPYC, Intel Xeon).", "def2-TZVPD single points in PySCF, in three functionals in SMD water, 2 runs (57 atoms): 1,151 to 1,636 s each on 16 vCPUs (AMD EPYC).", "relaxation by B3LYP-D4 in C-PCM water, in PySCF (2 atoms): 17 s on 4 vCPUs (AMD EPYC)."]}